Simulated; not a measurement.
{"film": "WSi2", "face": "tetragonal WSi₂(112)", "precursor": "WBr5", "co_reactants": ["SiCl4", "H2"], "about": "A calculated cycle of thermal atomic layer deposition (ALD), in growth on one face of the film itself, so it says nothing of nucleation on another material. Its values are calculated, and use a measurement only where they say so. The precursor and the process may never have been tried, and volatility wasn't calculated. * marks an adsorbed species, (g) a gas and (s) a solid. Formulas show which atoms are joined, and no multiple bonds.", "caveat": "In rev-vdW-DF2's tests of this slab with Cl, CO and an adatom, a finer k-mesh than the energies' moved an energy of adsorption by up to 0.005 eV (0.3%), a wider cell (where the site was the same) by 0.04 eV (2.4%), and more held layers by 0.09 eV (5.5%), where the percentages are of those energies' mean size. Its outer atoms shift off their symmetric places, in patterns that lie within 0.02 eV a cell of one another. The film is taken to be this form of the crystal, though it may grow in another, or be amorphous.", "series": ["Thermal ALD on tetragonal WSi₂(112) with SiCl4 and then H2, in which the metal's precursor changes", "Thermal ALD on tetragonal WSi₂(112) from WBr5, in which the co-reactant changes", "Thermal ALD from WBr5 and SiCl4 and then H2, in which the film or its face changes"], "conditions": "WBr5 at 10 Pa for 2 s, then SiCl4 at 100 Pa for 10 s, then H2 at 100 Pa for 10 s, each followed by 5 s in vacuum.", "method": {"slab": "The slab was cut from the crystal at rev-vdW-DF2's lattice (a = 3.226, c = 7.858 Å), and is 8.4 Å thick, with its lowest 57% of atoms held and Si outermost. In rev-vdW-DF2 it had the lowest surface energy of 19 endings of 9 low-index faces that aren't polar, each in its smallest cell, at chemical potentials midway between those of the film's equilibria with its two neighbouring solids.", "dft": "Plane-wave PAW DFT in our DFT code. Each adsorbed fragment and each step was calculated alone on a slab about 11 to 14 Å wide. Learned potentials proposed poses and paths, and rev-vdW-DF2 gave the structures and the adsorbates' harmonic vibrations. r²SCAN+rVV10, optB88-vdW and RPBE are single points on those. optB88-vdW is close kin to rev-vdW-DF2, so their agreement shows little. RPBE has no dispersion, and can leave a molecule unbound on those structures, which acts as a false barrier to its landing, so its kinetics means little for bulky precursors.", "network": "The steps were listed by rule: the loss of each ligand, the scissions of small fragments, chosen transfers of H and of ligands, and the ways to volatile products. A step outside that list may be faster. A metal complex or silane that any of our cycles doses is taken only in the pose in which it lands, even where a step makes it on the face. Some have a form that is lower by 0.2 to about 2 eV, so such a step can be far too slow.", "rates": "Harmonic transition-state theory, on the adsorbates' own modes less a saddle's lowest, with those under 50 cm⁻¹ raised to that, and ideal gases with their full entropy. There's no tunnelling, and equivalent paths count once. Diffusion and a molecule's landing in its adsorbed state are assumed to have no barrier. An atom joins or leaves a solid, with no barrier, as a bare adatom. On a flat face a lone one usually lies well above the solid, so the last ligand may leave more easily at a real step or island. A metal atom can also do so with one of the face's O, as at a kink, and in a further run with one halogen. Either can give etching, which may or may not be real. Where DFT's layers of a compound film's own elements, or of Al or Zn, gather into islands, atoms also pass straight between those and the solids, which can speed etching as well as growth, though a step's values are a lone adatom's. Other atoms first have to leave theirs.", "simulation": "Our own mean-field rate equations, with 15 sites a nm² and nothing fitted to measurements, ran from the clean face for up to 100 cycles. Residues can go on building up for thousands, so even a growth that isn't marked as still changing may later fall, or stop. By-products never return, one with a metal, Si or B but no C or H leaves no faster than its vapour pressure in that functional allows (where it isn't also a reactant, and the calculated solids and 100 Pa of O2 can make it up; RPBE's is often many powers of ten above the others', and can give false etching), and the face keeps its structure. In a cycle, residues stay on top and block the face, and a solid that their chemical potentials favour is only noted. The precursor was also run by itself, on the steps that all its cycles on this face share, and once more with its metal's carbides, nitrides, oxides and phosphides free to grow and one atomic layer of the film within reach. Any carbon of its own can also become graphite, with no barrier, in a third such run, and in no other. In those three its own O, and its N except on a nitride, are crowded as its other fragments are. No other solid has a surface of its own, so the model can miss the growth of an oxide that ends a real window. The cycles ended sooner only where they repeated exactly, or were very slow to integrate. Any others are marked as still changing if their deposit varied by over 5% plus 0.005 atoms a nm² in the last 30, unless they swing. A swing's mean can depend on the time steps. The metal and each calculated compound of the film's two elements can grow, with no barrier to nucleation or to mixing, though a bare metal atom reaches a compound only through its pure solid, and one atomic layer of the earlier film can react in each cycle, or in the whole of a reactant's run by itself. Many windows rest on that depth. Si or B that nothing takes up stays adsorbed, so its dose limits itself by assumption. Bare foreign adatoms that are under 1e-20 a site name no solid, unless the face also holds islands of them, or bare carbon chains. A gas whose solids weren't calculated is assumed to have another halide's vapour pressure: WBr3 takes WCl3's and WBr4 takes WCl4's. In rev-vdW-DF2 at 300 °C, 37 pairs of one metal's like chlorides, bromides and iodides, of which at least one was under 100 Pa, differed by a mean 0.8 powers of ten (6% of the free energy of vaporisation), and Mo's and Rh's fluorides by up to 4.", "crowding": "A fragment's binding weakens as in DFT's layers of it, or of one with the same two or more atoms other than H, and steeply beyond the densest, which a small cell can make too sharp for a large ligand. Any other, and NH3, is raised by the layer's spreading pressure times its van der Waals footprint, and if it's volatile by at most its binding. Any attraction in DFT's layers is left out, unless single atoms gather into islands. A gas with a calculated vapour pressure counts as volatile above 1e-4 Pa, a sharp switch that can itself start or stop the growth. Only this cycle's own layers lend their curves, so another cycle on this face may crowd the same fragment differently. A molecule that may lie on top of the layer takes almost no room, so one that evaporates slowly can pile up past a layer. A metal complex's saddle is raised as its reactants are, and any other by the mean of its two sides. There are no hydrogen bonds between unlike species, so NH3 and H2O are hindered too much. In 5678 of our rev-vdW-DF2 calculations of a fragment or a saddle in a layer of another, made after this rule was chosen, the mean rise was 0.52 eV, and 0.80 eV by this rule, whose mean error was 0.50 eV (77% of the rises' mean size). 40% of those layers were of O, CO, Cl or F, and 75% on pure metals. A full layer can jam, since a step's products need their whole size in it, which can give a false lack of growth. Growth can be very sensitive to those sizes: making one residue 7% smaller cut one cycle's a hundredfold, and giving fragments that differ only in H their own sizes, in place of one, moved some onsets by over 200 K, in several functionals alike. The model also assumes that H crowds only H, that bare metal atoms crowd only each other, that a co-reactant's own O, N, halogen, Si, B, Al or Zn species crowd only each other (but for O beside a halide or oxide precursor), and that all the rest crowd each other. In DFT's layers those groups do crowd each other. The assumption stands in for a real layer's defects and for reactions on top of it, so the groups' amounts can add up to more than a real face holds. One further run has a single group."}, "checks_against_measurements": ["This model missed our pass mark against published processes (70% of each outcome right, and temperatures within 50 K, better than guessing their median and 75% in order). So did an earlier version, whose cases guided its changes. It ran at its own doses, on flat faces, and is fitted to no case, but wasn't built blind to any. Growth counted, self-limited or not, at any temperature that the paper tried, unless one foreign solid stayed favoured. The figures are rev-vdW-DF2's. Its new cases are too few for a pass. Of 6 processes that grew the metal, it grew it in 3, but all of those are just old cases with one more dose. In 6 that grew an oxide or a nitride, it grew no metal, but nothing else either. For 7 precursors, its temperatures of decomposition were a mean 219 K from the published ones (42% of the absolute temperature; +162 K with its sign), or 120 K (23%; +40 K) if their carbon can become graphite, against 85 K for guessing their median. Many of the published ones are only upper bounds, and one is disputed. On the old cases, which are no test of the changes, it grew the metal in 19 of the 24 that did (RPBE in 4, and rev-vdW-DF2 in 2 if every adsorbate crowds every other), and wrongly in 3 of the 11 that didn't. It was off by 78 K (16%; +58 K) in 18 lowest reported temperatures of growth, against 47 K for guessing, and by 267 K (50%; +255 K) in 8 of decomposition, or 126 K (24%; +37 K) with graphite, against 86 K. Temperatures outside 50 to 650 °C count as those ends, and without graphite 9 of the 15 precursors didn't decompose below 650 °C. Most of the processes that grew the metal burn the ligands of Ru, Rh or Ir, and none confirms the model's growth from a chloride, or of a silicide or an aluminide.", "Against the tabulated enthalpies of 26 whole reactions of 12 precursors (halides, carbonyls and RuO₄), for each molecule of precursor, the mean absolute error was 1.57 eV (47% of the mean size) in rev-vdW-DF2, 1.59 (47%) in r²SCAN+rVV10, 1.94 (57%) in optB88-vdW and 1.76 (52%) in RPBE. Every one was too far uphill in every method, so the methods' spread doesn't show this error. VASP repeated three of them in all but RPBE, and was a further 0.05 to 0.36 eV uphill (2% to 13% of the error). In rev-vdW-DF2, 93 differences between them of over 0.3 eV (5.1 on average) were 15% off, and 95% had the right sign. So rev-vdW-DF2 missed our pass mark (0.5 eV and 15%). For 3 that burn two precursors' ligands, the mean absolute error was 5.53 eV (8.9% of the mean size) in rev-vdW-DF2, 4.46 (7.1%) in r²SCAN+rVV10, 5.67 (9.1%) in optB88-vdW and 4.88 (7.8%) in RPBE. So rev-vdW-DF2 missed our pass mark (the same).", "Against 15 barriers of small molecules on Ru, Rh, Ir and NiAl, derived from measurements (three are those of functionals that match molecular beams, one of them RPBE), the mean absolute error was 0.41 eV (46% of the mean size) in rev-vdW-DF2, 0.50 (55%) in r²SCAN+rVV10, 0.35 (39%) in optB88-vdW and 0.16 (18%) in RPBE. On average rev-vdW-DF2 put the 7 from the gas 0.56 eV (77%) too low, the 5 splittings on the surface 0.29 eV (31%) too low and the 3 recombinations 0.28 eV (22%) too high. In rev-vdW-DF2, 29 differences between them of over 0.2 eV (0.87 on average) were 58% off, and 86% had the right sign. So rev-vdW-DF2 missed our pass mark (0.2 eV and 25%, with differences under 50% off and 85% right in sign). RPBE met it. Trends between faces are barely tested. No measured case had a halogen, a precursor or a large ligand, or was on Mo or a silicide.", "Against 9 binding energies of H, O and small molecules on Ru, Rh and Ir, derived from measurements, the mean absolute error was 0.33 eV (29% of the mean size) in rev-vdW-DF2, 0.49 (43%) in r²SCAN+rVV10, 0.33 (29%) in optB88-vdW and 0.29 (25%) in RPBE. In rev-vdW-DF2, all of them were too strong. RPBE's error is mostly that of NH₃ and two alkanes, which it binds too weakly or not at all. In rev-vdW-DF2, 7 differences between them of over 0.2 eV (0.61 on average) were 25% off, and 100% had the right sign. So rev-vdW-DF2 missed our pass mark (0.2 eV and 25%, with differences under 50% off and 85% right in sign). Trends between faces are barely tested. No measured case had a halogen, a precursor or a large ligand, or was on Mo or a compound."], "this_network": {"fragments": 49, "steps": {"with a saddle": 63, "with no saddle on their lowest proposed path": 4, "with an estimated top": 1, "dropped, since a fragment of theirs falls apart by itself": 2}, "layers": 8}, "how_steps_are_given": "Each functional's list is the reaction energy and the barrier (electronic, in eV), and log10 of the rate constant per second at 200, 300 and 400 °C. All are for the bare face, and count from reactants that lie apart, so crowding changes them. A rate is the constant times each reactant's coverage, and a landing's is for one site at its dose's pressure. The bonds and the prefactor are rev-vdW-DF2's, and the prefactor goes with the electronic barrier at 300 °C. The lists of fastest steps rank only scissions, chosen transfers and desorption, and not additions or most other reverse steps, which may be faster.", "cycle": {"simulation": "rev-vdW-DF2's at 325 °C", "outcome": "self-limited growth, off the film's composition", "its last cycle's balance for each W atom, to two figures, without traces but with side reactions, which an endless supply of gas can make huge": "270 WBr5(g) + 1.9 H2(g) → W(s) + 270 WBr4(g) + 140 Br2(g) + 3.8 HBr(g)", "doubt": "For its gases to leave at 325 °C, the model's crowding has to weaken their binding: Br2's by at least 2.1 eV. On a real face they may stay, or react in another way.", "route": "One closed route along that cycle's net flows, for one unit of W. Others run beside it, so its net reaction needn't be the balance. By rev-vdW-DF2's free energies, about 1e-3 Pa of each by-product would stop it, and the model lets none build up. On balance this route takes up no SiCl4 and H2.", "net": {"reaction": "WBr5(g) → W(s) + 5/2 Br2(g)", "electronic energy, and free energy at 200, 300 and 400 °C with each gas at 1 bar, in eV": {"rev-vdW-DF2": [3.13, 2.22, 2.04, 1.87], "r²SCAN+rVV10": [3.61, 2.7, 2.53, 2.36], "optB88-vdW": [3.35, 2.45, 2.27, 2.1], "RPBE": [3.13, 2.23, 2.05, 1.88]}, "agreement": "The functionals agree on the sign at 300 °C, where they differ by up to 0.49 eV, or 22% of its mean size.", "by_other_methods": {"about": "Enthalpy at 298 K, partly from measurement. The gases and the solid's free atoms are in each method, in Gaussians, with rev-vdW-DF2's vibrations. The atoms condense by their elements' measured enthalpies of sublimation (CRC Handbook, 2000), and a compound forms from its elements in rev-vdW-DF2. It has no spin–orbit coupling, whose lowering of a heavy atom would put deposition further downhill. No rate or simulation uses it. Against the tabulated enthalpies of 12 reductions of gaseous halides and oxides by H₂, the mean absolute error was 0.46 eV (20% of the mean size) in ωB97M-V, 0.55 (23%) in ωB97M(2) and 0.35 (15%) in CCSD(T). So ωB97M-V missed our pass mark (0.5 eV and 15%). On the 26 reactions by which the slabs' methods were checked, the mean absolute error was 0.72 eV (21% of the mean size) in ωB97M-V, 0.85 (25%) in ωB97M(2) and 0.32 (9.4%) in CCSD(T). On the 3 that burn ligands, the mean absolute error was 1.68 eV (2.7% of the mean size) in ωB97M-V, 1.68 (2.7%) in ωB97M(2) and 0.32 (2.1%) in CCSD(T) (on the 1 that gave a value). No scored case had Rh or Ir.", "enthalpy_at_25_°C_eV": {"CCSD(T)": 3.06, "ωB97M-V": 2.52, "ωB97M(2)": 3.44}}}, "doses": [{"dose": "WBr5", "sum": "WBr5(g) + 3 Br* → WBr3* + 5/2 Br2(g)", "steps": [{"step": "WBr5(g) → WBr5*", "rev-vdW-DF2": [-3.42, 0.0, 3.5, 3.5, 3.4], "r²SCAN+rVV10": [-3.75, 0.0, 3.5, 3.5, 3.4], "optB88-vdW": [-3.39, 0.0, 3.5, 3.5, 3.4], "RPBE": [-1.75, 0.0, 3.5, 3.5, 3.4]}, {"step": "WBr5* → WBr4* + Br*", "rev-vdW-DF2": [-0.63, 0.11, 11.5, 11.7, 11.9], "r²SCAN+rVV10": [-0.44, 0.09, 11.8, 11.9, 12.1], "optB88-vdW": [-0.63, 0.09, 11.7, 11.9, 12.0], "RPBE": [-0.63, 0.0, 13.0, 12.9, 12.9], "bonds_at_the_saddle": "W–Br 3.55 Å", "log10_prefactor": 12.7}, {"step": "WBr4* → WBr3* + Br*", "note": "In DFT further bonds parted beyond its top.", "rev-vdW-DF2": [-2.06, 0.04, 12.0, 12.0, 12.1], "r²SCAN+rVV10": [-2.39, 0.0, 12.5, 12.5, 12.4], "optB88-vdW": [-1.94, 0.04, 11.9, 12.0, 12.1], "RPBE": [-2.34, 0.05, 11.8, 11.9, 12.0], "bonds_at_the_saddle": "W–Br 2.88 Å", "log10_prefactor": 12.4}, {"step": "2 Br* → Br2(g)", "times": "5/2", "note": "No minimum was found for Br2*, whose pieces stand for it.", "rev-vdW-DF2": [4.09, 4.09, -27.8, -20.3, -15.1], "r²SCAN+rVV10": [4.5, 4.5, -32.1, -23.9, -18.2], "optB88-vdW": [4.14, 4.14, -28.3, -20.8, -15.5], "RPBE": [3.61, 3.61, -22.7, -16.2, -11.6], "log10_prefactor": 15.6}]}, {"dose": "H2", "sum": "WBr3* → W(s) + 3 Br*", "steps": [{"step": "WBr3* → WBr2* + Br*", "rev-vdW-DF2": [-0.24, 0.18, 10.4, 10.7, 11.0], "r²SCAN+rVV10": [-0.29, 0.19, 10.3, 10.7, 10.9], "optB88-vdW": [-0.27, 0.18, 10.4, 10.8, 11.0], "RPBE": [-0.44, 0.15, 10.7, 11.0, 11.2], "bonds_at_the_saddle": "W–Br 3.07 Å", "log10_prefactor": 12.3}, {"step": "WBr2* → WBr* + Br*", "rev-vdW-DF2": [-0.28, 0.38, 8.4, 9.1, 9.6], "r²SCAN+rVV10": [-0.3, 0.5, 7.1, 8.0, 8.7], "optB88-vdW": [-0.31, 0.37, 8.5, 9.2, 9.6], "RPBE": [-0.46, 0.4, 8.1, 8.8, 9.4], "bonds_at_the_saddle": "W–Br 2.78 Å", "log10_prefactor": 12.4}, {"step": "WBr* → W* + Br*", "rev-vdW-DF2": [0.99, 1.19, -0.3, 1.9, 3.5], "r²SCAN+rVV10": [1.06, 1.33, -1.7, 0.8, 2.5], "optB88-vdW": [0.98, 1.19, -0.3, 1.9, 3.5], "RPBE": [1.03, 1.29, -1.3, 1.1, 2.8], "bonds_at_the_saddle": "W–Br 3.35 Å", "log10_prefactor": 12.4}, {"step": "W* → W(s)", "reaction_energy_eV": {"rev-vdW-DF2": -1.45, "r²SCAN+rVV10": -1.53, "optB88-vdW": -1.44, "RPBE": -1.31}}]}]}, "competing_reactions": {"fastest_steps_of_each_reactant_and_ligand": {"WBr5*": [{"step": "WBr5* → WBr4* + Br*", "values": "as above"}, {"step": "WBr5* + Si* → WBr4* + SiBr*", "note": "In DFT further bonds parted beyond its top.", "rev-vdW-DF2": [-0.07, 0.85, 3.5, 5.1, 6.2], "r²SCAN+rVV10": [0.1, 0.84, 3.6, 5.1, 6.3], "optB88-vdW": [-0.13, 0.84, 3.5, 5.1, 6.2], "RPBE": [-0.06, 0.84, 3.6, 5.1, 6.2], "bonds_at_the_saddle": "W–Br 3.26 Å, Br–Si 2.42 Å", "log10_prefactor": 12.5}, {"step": "WBr5* + SiCl3* → WBr4* + SiBrCl3*", "note": "In DFT further bonds parted beyond its top.", "rev-vdW-DF2": [0.96, 1.2, -0.9, 1.3, 2.9], "r²SCAN+rVV10": [1.29, 1.32, -2.2, 0.3, 2.0], "optB88-vdW": [0.96, 1.42, -3.2, -0.6, 1.3], "RPBE": [0.89, 1.98, -9.2, -5.5, -2.9], "bonds_at_the_saddle": "W–Br 3.21 Å, Br–Si 3.26 Å", "log10_prefactor": 11.9}, {"step": "WBr5* → WBr5(g)", "rev-vdW-DF2": [3.42, 3.42, -17.2, -11.1, -6.8], "r²SCAN+rVV10": [3.75, 3.75, -20.8, -14.1, -9.3], "optB88-vdW": [3.39, 3.39, -16.9, -10.8, -6.6], "RPBE": [1.75, 1.75, 0.5, 3.6, 5.7], "log10_prefactor": 18.9}], "SiCl4*": [{"step": "SiCl4* → SiCl4(g)", "rev-vdW-DF2": [0.41, 0.41, 11.9, 12.5, 12.9], "r²SCAN+rVV10": [0.43, 0.43, 11.8, 12.4, 12.7], "optB88-vdW": [0.52, 0.52, 10.8, 11.6, 12.1], "RPBE": [-0.23, 0.0, 13.0, 13.1, 13.1], "log10_prefactor": 16.1}, {"step": "SiCl4* → SiCl3* + Cl*", "rev-vdW-DF2": [-1.52, 0.43, 7.7, 8.5, 9.1], "r²SCAN+rVV10": [-1.64, 0.55, 6.5, 7.5, 8.2], "optB88-vdW": [-1.52, 0.43, 7.7, 8.5, 9.1], "RPBE": [-1.43, 0.76, 4.2, 5.6, 6.6], "bonds_at_the_saddle": "Cl–Si 2.20 Å", "log10_prefactor": 12.3}], "H2*": [{"step": "H2* → H2(g)", "rev-vdW-DF2": [0.06, 0.06, 11.3, 11.2, 11.2], "r²SCAN+rVV10": [0.06, 0.06, 11.4, 11.3, 11.2], "optB88-vdW": [0.08, 0.08, 11.1, 11.1, 11.1], "RPBE": [-0.02, 0.0, 12.2, 12.0, 11.8], "log10_prefactor": 11.8}, {"step": "H2* → 2 H*", "rev-vdW-DF2": [-1.08, 0.65, 3.4, 4.4, 5.1], "r²SCAN+rVV10": [-1.31, 0.6, 3.8, 4.8, 5.4], "optB88-vdW": [-1.08, 0.72, 2.7, 3.8, 4.6], "RPBE": [-1.06, 0.73, 2.5, 3.7, 4.5], "bonds_at_the_saddle": "H–H 0.95 Å", "log10_prefactor": 10.1}, {"step": "H2* + Br* → HBr* + H*", "rev-vdW-DF2": [0.79, 1.03, -1.1, 0.7, 1.9], "r²SCAN+rVV10": [0.78, 1.01, -0.8, 0.9, 2.0], "optB88-vdW": [0.82, 1.1, -1.8, 0.1, 1.4], "RPBE": [0.82, 1.15, -2.4, -0.4, 1.0], "bonds_at_the_saddle": "H–H 1.02 Å, H–Br 1.71 Å", "log10_prefactor": 9.7}]}, "the_precursor_alone": {"about": "One dose and purge of the precursor on the clean face at 400 °C, in rev-vdW-DF2's simulation.", "gases_given_off_less_taken_up_per_nm2": {"WBr5(g)": -1400, "WBr4(g)": 1400, "Br2(g)": 700, "SiBr2(g)": 7.0, "SiBr4(g)": 3.0, "Br(g)": 0.2}, "left_on_each_nm2": {"Br*": 2.1, "WBr3*": 1.6}, "doubt": "For its gases to leave at 400 °C, the model's crowding has to weaken their binding: Br2's by at least 1.9 eV. On a real face they may stay, or react in another way.", "one_of_its_routes": "WBr5(g) → WBr4(g) + 1/2 Br2(g)", "steps": [{"step": "WBr5(g) → WBr5*", "values": "as above"}, {"step": "WBr5* → WBr4* + Br*", "values": "as above"}, {"step": "WBr4* → WBr4(g)", "rev-vdW-DF2": [3.27, 3.27, -15.7, -9.9, -5.8], "r²SCAN+rVV10": [3.07, 3.07, -13.7, -8.2, -4.3], "optB88-vdW": [3.21, 3.21, -15.1, -9.3, -5.3], "RPBE": [1.5, 1.5, 3.1, 5.7, 7.5], "log10_prefactor": 18.8}, {"step": "2 Br* → Br2(g)", "times": "1/2", "values": "as above"}]}, "by_thermodynamics": {"about": "Each reactant's most favourable overall reaction by itself or with the film, whatever its rate, among the calculated solids and this network's gases, by rev-vdW-DF2's free energy at 300 °C.", "WBr5": {"reaction": "5/8 WSi2(s) + WBr5(g) → 13/8 W(s) + 5/4 SiBr4(g)", "electronic energy, and free energy at 200, 300 and 400 °C with each gas at 1 bar, in eV": {"rev-vdW-DF2": [-1.98, -2.08, -2.09, -2.11], "r²SCAN+rVV10": [-2.08, -2.17, -2.19, -2.21], "optB88-vdW": [-1.98, -2.07, -2.09, -2.11], "RPBE": [-1.96, -2.05, -2.07, -2.09]}, "agreement": "The functionals agree on the sign at 300 °C, where they differ by up to 0.12 eV, or 6% of its mean size."}, "SiCl4": "none", "H2": "none"}, "decomposition_in_the_gas": {"method": "Single points in Gaussian bases in our DFT code, on PBE0-D3(BJ) structures, for the single steps that a search with the learned potential OrbMol-v2 found likeliest. Saddles have transition-state theory's rates, and bonds that break without one a ceiling, from rejoining at every collision. The rates are for 10 Pa of the vapour in 100 Pa of N2, and are forward ones alone, so less is lost where the products rejoin. Surfaces, chains and routes of several steps aren't counted, and can be far faster. Against 5 measured rates of silanes' and aluminium alkyls' eliminations at high pressure, the rates were off by a mean factor of 18.1 in ωB97M-V, 19.8 in PBE0-D3(BJ) and 86.0 in r²SCAN-D4. As free-energy barriers, in ωB97M-V, 8 differences between them of over 0.2 eV (0.68 on average) were 29% off, and 100% had the right sign. So ωB97M-V missed our pass mark (tenfold, with differences under 50% off and 85% right in sign). No transition metal's rate was checked, nor the slowing at low pressure. These rates aren't in the simulation.", "WBr5": {"fastest_at_400_°C": "WBr5 → WBr4 + Br", "log10 of a ceiling on the calculated channels' forward rate per second at 200, 300 and 400 °C": {"ωB97M-V": [-2.6, 0.2, 1.9], "PBE0-D3(BJ)": [-5.3, -1.8, 0.4], "r²SCAN-D4": [-6.3, -2.6, -0.2], "ωB97M(2)": [-5.9, -2.2, 0.1], "CCSD(T)": [-4.8, -1.4, 0.7]}}, "SiCl4": {"fastest_at_400_°C": "SiCl4 → SiCl3 + Cl", "log10 of a ceiling on the calculated channels' forward rate per second at 200, 300 and 400 °C": {"ωB97M-V": [-33.7, -25.2, -19.3], "PBE0-D3(BJ)": [-31.8, -23.6, -18.0], "r²SCAN-D4": [-31.6, -23.5, -17.9], "ωB97M(2)": [-33.3, -24.9, -19.1], "CCSD(T)": [-32.7, -24.4, -18.6]}}, "H2": {"fastest_at_400_°C": "H2 → 2 H", "log10 of a ceiling on the calculated channels' forward rate per second at 200, 300 and 400 °C": {"ωB97M-V": [-39.8, -31.6, -25.8], "PBE0-D3(BJ)": [-38.0, -30.1, -24.5], "r²SCAN-D4": [-39.4, -31.3, -25.6], "ωB97M(2)": [-39.8, -31.6, -25.8], "CCSD(T)": [-40.2, -31.9, -26.1]}}}}, "simulated_growth": {"about": "Simulated every 25 °C. Growth is the metal's atoms a nm² in the last cycle, and counts from 0.15. It's unlimited, as in chemical vapour deposition, if it's over 30 or if a dose of the precursor by itself still deposits over a quarter as much after 200 to 1,900 s of it, on the shared steps, which lack any traps or routes that this cycle's add. That deposit may then still be changing, by tenfold or more. What one reactant deposits otherwise is named at about that share, and etching is a net loss of the metal. Such rates assume an endless supply of gas. Self-limited growth needn't be saturated, since the cycle may clear the residues that stop a reactant by itself. A window is where growth is self-limited, the metal's share of the deposit is within 9 at.% of the film's, the precursor doesn't go on depositing with its residues, and no foreign solid is named. One is named only if it's favoured at the end of every dose (in unlimited growth, of the precursor's), among the elements and the incomplete set of compounds, nearly all binary, that were calculated. The face also has to hold over one atom a nm² of each of its foreign elements, even if only in whole ligands, so a solid may be favoured within a window too. Of several, the one that gains most for each of its atoms is named, though another may be more stable. All four functionals put every checked deposition from a halide, a carbonyl or RuO4 too far uphill, by about half of its enthalpy's mean size, so a lack of growth, or etching, may be false even where they agree.", "doubt": "Any metal from the precursor by itself grows at this compound face's rates, though it would soon cover the face, so such growth may be false. WBr4 (which is assumed to be as volatile as WCl4) leaves as fast as its vapour pressure in the model allows at 150 °C in rev-vdW-DF2; 200 °C in optB88-vdW. That rate is an upper bound, and the pressure can be several powers of ten off, so any etching, onset or end of growth there is unsure. Near or below the simulated amounts of Br*, DFT's layers rebuild the face or react, so their saturation is unsure, and a real face may go on reacting.", "rev-vdW-DF2": {"outcomes": {"50 to 275 °C": "no growth of WSi2", "300 to 350 °C": "self-limited growth, off the film's composition", "375 °C": "no growth of WSi2", "400 °C": "etching", "425 to 625 °C": "etching; a dose converts or removes nearly all of the main solid within reach, so the amounts may depend on that assumed depth", "650 °C": "unlimited growth, off the film's composition"}, "°C": [100, 150, 200, 250, 300, 350, 400], "W in a cycle": [0, 0, 0, -0.092, 0.55, 0.88, -2.2], "Si in a cycle": [0, -0.13, 0, -0.18, 0, 0, -4.5], "W from the precursor alone": [0, 0, 0, -0.0084, -0.25, "etches all within reach", "etches all within reach"], "still_changing_in_the_last_cycle": "175 °C", "where_the_film_loses_almost_only_Si,_which_can't_last": "150 °C", "earlier_cycles_that_did_grow_where_the_last_doesn't,_if_ten_or_more": {"225 °C": 10}, "at_275_°C_where_the_cycles_give_no_growth": {"left_on_each_nm2": {"Cl*": 4.8, "Br*": 3.4, "H*": 2.1, "WBr3*": 0.86}, "most_limiting_step": "Br* + H* → HBr*, in the dose and purge of WBr5. Its barrier on the bare face is 1.88 eV. Made ten times faster both ways, it raises the growth a few cycles later from -0.054 to 0.82, the most of 13 tried that pile up no residue. Over the last 20 of 200 more cycles the mean growth is 0.82 with that haste, and -0.054 without."}}, "r²SCAN+rVV10": {"outcomes": {"50 to 275 °C": "no growth of WSi2", "300 to 400 °C": "etching", "425 to 650 °C": "etching; a dose converts or removes nearly all of the main solid within reach, so the amounts may depend on that assumed depth"}, "°C": [100, 150, 200, 250, 300, 350, 400], "W in a cycle": [0, 0, 0, -0.0074, -0.34, -0.84, -0.82], "Si in a cycle": [0, -0.25, 0, -0.015, -0.69, -1.7, -1.6], "W from the precursor alone": [0, 0, 0, 0, -0.023, "etches all within reach", "etches all within reach"], "still_changing_in_the_last_cycle": "150 and 325 °C", "at_275_°C_where_the_cycles_give_no_growth": {"left_on_each_nm2": {"Br*": 6.0, "Cl*": 2.6, "H*": 2.4, "SiBr3*": 1.2}}}, "optB88-vdW": {"outcomes": {"50 to 250 °C": "no growth of WSi2", "275 to 350 °C": "etching", "375 to 650 °C": "etching; a dose converts or removes nearly all of the main solid within reach, so the amounts may depend on that assumed depth"}, "°C": [100, 150, 200, 250, 300, 350, 400], "W in a cycle": [0, 0.013, 0, -0.1, -0.53, -0.83, -5.0], "Si in a cycle": [0, -0.038, 0, -0.2, -1.1, -1.7, -10], "W from the precursor alone": [0, 0.0078, 0, -0.0086, -0.37, "etches all within reach", "etches all within reach"], "at_250_°C_where_the_cycles_give_no_growth": {"left_on_each_nm2": {"Br*": 6.1, "Cl*": 4.9, "H*": 1.3, "WBr3*": 0.069}}}, "RPBE": {"outcomes": {"50 to 325 °C": "no growth of WSi2", "350 to 650 °C": "unlimited growth, off the film's composition"}, "°C": [100, 150, 200, 250, 300, 350, 400], "W in a cycle": [0, 0, -0.032, 0.016, 0.04, 0.36, 0.97], "Si in a cycle": [-0.1, 0, -0.064, 0, 0, 0, 0], "W from the precursor alone": [0, 0, -0.0094, "etches all within reach", "etches all within reach", 0.25, 0.66], "still_changing_in_the_last_cycle": "100 °C", "where_the_film_loses_almost_only_Si,_which_can't_last": "75 °C", "at_325_°C_where_the_cycles_give_no_growth": {"left_on_each_nm2": {"Br*": 4.7, "H*": 0.97, "WBr*": 0.061}, "most_limiting_step": "2 Br* → Br2(g), in the dose and purge of WBr5. Its barrier on the bare face is 3.61 eV. Made ten times faster both ways, it raises the growth a few cycles later from 0.14 to 0.56, the most of 10 tried that pile up no residue. Over the last 20 of 200 more cycles the mean growth is 0.56 with that haste, and 0.14 without."}}, "rev-vdW-DF2, if every adsorbate crowds every other": {"50 to 250 °C": "no growth of WSi2", "275 to 375 °C": "etching", "400 to 625 °C": "etching; a dose converts or removes nearly all of the main solid within reach, so the amounts may depend on that assumed depth", "650 °C": "unlimited growth, off the film's composition"}, "rev-vdW-DF2, if a metal atom can join or leave the film with one halogen, as at a kink": {"50 to 150 °C": "no growth of WSi2", "175 to 225 °C": "etching", "250 to 625 °C": "etching; a dose converts or removes nearly all of the main solid within reach, so the amounts may depend on that assumed depth", "650 °C": "unlimited growth, off the film's composition"}}, "one_simulated_cycle": {"about": "Cycle 6 of rev-vdW-DF2's simulation at 325 °C, on each nm². Only the largest amounts are given.", "doses": [{"dose": "WBr5", "gases_given_off_less_taken_up": {"WBr5(g)": -280, "WBr4(g)": 280, "Br2(g)": 140, "HBr(g)": 1.3, "Br(g)": 0.0061}, "left_after_its_purge": {"Cl*": 4.8, "Br*": 1.9, "WBr3*": 1.8}, "change_in_solids": {"W(s)": -0.76}}, {"dose": "SiCl4", "gases_given_off_less_taken_up": {"SiCl4(g)": -0.0066, "SiBr2(g)": 0.0057}, "left_after_its_purge": {"Cl*": 4.8, "Br*": 1.8, "WBr3*": 1.8}, "change_in_solids": {"W(s)": -0.023}}, {"dose": "H2", "gases_given_off_less_taken_up": {"HBr(g)": 2.5, "H2(g)": -1.9, "HCl(g)": 0.026}, "left_after_its_purge": {"Cl*": 4.8, "Br*": 4.7, "H*": 1.3}, "change_in_solids": {"W(s)": 1.8}}]}, "simulated_window_up_to_400_°C": {"rev-vdW-DF2": "none", "r²SCAN+rVV10": "none", "optB88-vdW": "none", "RPBE": "none", "agreement": "No functional has one.", "rev-vdW-DF2, if every adsorbate crowds every other": "none", "rev-vdW-DF2, if a metal atom can join or leave the film with one halogen, as at a kink": "none", "self-limited growth, without the window's other conditions": {"rev-vdW-DF2": "300 to 350 °C", "r²SCAN+rVV10": "none", "optB88-vdW": "none", "RPBE": "none"}}}